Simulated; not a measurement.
{"formula": "Na2LiAlAs2", "space_group": "Ibam", "property": "effective masses", "method": {"name": "r²SCAN without spin–orbit coupling or phonons, as the bare bands' conductivity masses, averaged over each edge's carriers at 300 K", "program": "The DFT code and BoltzTraP2 26.3.1", "known_error": "In our tests against HSE06 with spin–orbit coupling, r²SCAN's mean masses were 8% off for the electrons of 12 semiconductors and 13% off for the holes of nine, which were mostly too light."}, "notes": ["A carrier's mass is the harmonic mean over directions.", "The distance to the next band is the least at one k-point, among the states within 0.1 eV of the edge.", "Coordinates of k are in the reciprocal axes of the conventional cell.", "The remaining notes are on the crystal's structure and ground state.", "The gap in r²SCAN is typically 20 to 30% too narrow, by our tests."], "caution": "Some of these results are doubtful; see the notes after them.", "structure": {"cell": {"a": 5.933, "b": 13.799, "c": 6.056}, "sites": [["Na", "8j", 0.2319, 0.1774, 0], ["Li", "4a", 0, 0, 0.25], ["Al", "4b", 0.5, 0, 0.25], ["As", "8j", 0.2284, 0.3948, 0]], "relaxed_in": "r²SCAN", "starting_structure": "a calculated one, made by putting other elements into a structure from the Materials Project or the Crystallography Open Database and relaxing it with the learned potential PET-OMat"}, "values": {"electron_mass_mₑ": 0.5, "electron_masses_by_direction_mₑ": {"along c": 0.39, "along a": 0.49, "along b": 0.7}, "electron_density_of_states_mass_mₑ": 0.81, "effective_density_of_conduction_states_at_300_K_per_cm3": 1.8e+19, "conduction_bottom_at": "near k = (0, 1, 0.2)", "distance_to_the_next_conduction_band_eV": 0.68, "hole_mass_mₑ": 0.94, "hole_masses_by_direction_mₑ": {"along c": 0.67, "along a": 0.72, "along b": 3.1}, "hole_density_of_states_mass_mₑ": 2.3, "effective_density_of_valence_states_at_300_K_per_cm3": 8.8e+19, "valence_top_at": "Γ", "distance_to_the_next_valence_band_eV": 0.0}, "ground_state": {"method": "r²SCAN", "program": "dft", "energy_above_hull_meV_per_atom": 9, "magnetic_order": "none"}, "notes_on_the_results": {"notes": ["A check of the slopes at some points suggests that the interpolation makes the holes about 11% too heavy.", "The remaining notes are on the crystal's structure and ground state.", "The crystal lies 9 meV per atom above another structure of this formula, one built by analogy with a form of Na₂LiGaAs₂, in space group Cmce."]}, "run_times": {"this_property": ["r²SCAN single point with band energies, 2 runs (12 atoms, 36 k-points): 9 s (bands at 1 k-point) and 17 s (bands at 40 k-points) on 4 vCPUs (Intel Xeon).", "r²SCAN single point with band energies, 5 runs (12 atoms, 36 k-points): from 6 s (bands at 257 k-points) to 17 s (bands at 320 k-points) on 16 vCPUs, summing to 59 s.", "BoltzTraP2, band interpolation and Boltzmann transport (12 atoms, 5 bands, 768 irreducible k-points): 18 s on 4 vCPUs (AMD EPYC).", "Together these used 19 vCPU-minutes."]}}